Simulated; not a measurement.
{"formula": "BaCu4Se3", "space_group": "Cmcm", "property": "electronic permittivity and Born charges", "method": {"name": "HSE06 perturbation theory, with the ions held, on the structure from r²SCAN", "program": "dft", "known_error": "In our tests of HSE06 on 19 crystals without moments, the electronic permittivity was typically 2% from the measured one, and at worst 35% too low."}, "notes": ["The structure's stability wasn't tested in HSE06.", "The remaining notes are on the crystal's structure and ground state.", "r²SCAN puts Cu's and Ag's filled d levels too high, so such a compound's gap is typically 0.6 to 1.1 eV too narrow, and can close."], "caution": "Some of these results are doubtful; see the notes after them.", "values": {"electronic_permittivity": null, "refractive_index": null, "principal_refractive_indices": null, "birefringence": null, "reflectance_below_the_gap": null, "electronic_polarisability_Å3_per_formula_unit": null, "electronic_permittivity_tensor": null, "born_charges_e": null}, "structure": {"cell": {"a": 4.099, "b": 15.113, "c": 10.338}, "sites": [["Ba", "4c", 0, 0.2416, 0.25], ["Cu", "8f", 0, 0.0008, 0.1237], ["Cu", "8f", 0, 0.4162, 0.5114], ["Se", "4c", 0, 0.5586, 0.25], ["Se", "8f", 0, 0.1515, 0.5525]], "relaxed_in": "r²SCAN", "starting_structure": "a guess, made by putting other elements into another crystal's structure, and relaxing or resizing it with learned potentials"}, "ground_state": {"method": "r²SCAN", "program": "dft", "energy_above_hull_meV_per_atom": 9, "magnetic_order": "none"}, "notes_on_the_results": {"notes": ["The numbers that follow are only as calculated, and are too unsure to count as results. The response to a field didn't converge with the k-points of our usual mesh, and no finer one was run.", "Electronic permittivity ε∞, with the ions held: 8.52 along a, 7.51 along b and 9.11 along c, with a mean of 8.38. Well below the gap and above the vibrations, the mean gives a refractive index of 2.895, and the birefringence is 0.279.", "Born charges in e, as means over directions: Ba +3.11 (principal values +2.43, +3.31 and +3.60), Cu1 +0.98 (principal values +0.83, +0.90 and +1.21), Cu2 +0.98 (principal values +0.39, +1.20 and +1.35), Se1 −2.43 (principal values −3.04, −2.65 and −1.60), Se2 −2.29 (principal values −3.01, −2.10 and −1.77).", "Where the gap without exact exchange is narrow or closed, as it is here, HSE06's electronic permittivity can be far off."]}, "run_times": {"this_property": ["HSE06 single point (16 atoms, 48 k-points): 44 s on 16 vCPUs (Intel Xeon).", "HSE06 DFPT permittivity and Born charges with their ground state (16 atoms, 48 k-points): 85 min on 32 vCPUs (Intel Xeon).", "Together these used 45 vCPU-hours."]}}